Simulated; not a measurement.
{"formula": "Ca2CrPt4Ge3", "space_group": "P-4m2", "property": "magnetic ground state among collinear orders", "method": {"name": "r²SCAN", "program": "dft", "known_error": "On metals of V to Ni other than oxides and halides in our tests, it told rightly whether a magnet has a net moment or is an antiferromagnet in 82 of 96, made strong magnets' net moments 14% too large on average, and gave moments to 13 of 22 that have no magnetic order. Its competing phases and elements may have used any of our builds. Put on one zero, their energies agreed within 0.13 meV per atom in nine of ten, but about one magnetic run in fifty ended in another state."}, "notes": ["The moments are spins alone, and a site's is that within a sphere whose radius is about 0.4 of its atom's shortest bond.", "The values with spin–orbit coupling rest on a further run, with no atom moved and the spins started along c. All the others leave it out.", "r²SCAN puts the magnetic metals Cr, Fe and Co too low in energy beside many of their compounds, so one that has been made can seem unstable, most of all where that element is among its competing phases.", "Plain r²SCAN's moments in the antiferromagnetic metals that we tested were about right where the measured ones are large, but 1 to 2 μB too high where those are about 2 μB or less. Plain r²SCAN also gives moments, small or large, to many metals that have no magnetic order."], "caution": "Some of these results are doubtful; see the notes after them.", "values": {"magnetic_order": "antiferromagnetic", "kind_of_order_is_decided_in_this_method": true, "net_moment_μB_per_formula_unit": 0.0, "site_moments_μB": {"Cr": [3.26, -3.26]}, "with_spin_orbit": {"sizes_of_spin_moments_μB": {"Cr": 3.23}}, "without_it_on_the_same_k_points": {"sizes_of_spin_moments_μB": {"Cr": 3.25}}, "list_of_orders": [{"order": "the ground state's order (spins opposed in all of the Cr–Cr pairs at 4.12 Å and all at 10.90 Å)", "energy_meV_per_magnetic_atom": -176}, {"order": "spins opposed in all of the Cr–Cr pairs at 4.12 Å and none at 10.90 Å", "energy_meV_per_magnetic_atom": -115}, {"order": "spins opposed in half of the Cr–Cr pairs at 4.12 Å and none at 10.90 Å", "energy_meV_per_magnetic_atom": -88}, {"order": "spins opposed in half of the Cr–Cr pairs at 4.12 Å and all at 10.90 Å", "energy_meV_per_magnetic_atom": -83}, {"order": "parallel spins", "energy_meV_per_magnetic_atom": 0}]}, "structure": {"cell": {"a": 4.163, "c": 10.701}, "sites": [["Ca", "2g", 0, 0.5, 0.252], ["Cr", "1a", 0, 0, 0], ["Pt", "1c", 0.5, 0.5, 0.5], ["Pt", "1d", 0, 0, 0.5], ["Pt", "2g", 0, 0.5, 0.8616], ["Ge", "1b", 0.5, 0.5, 0], ["Ge", "2g", 0, 0.5, 0.6355]], "relaxed_in": "r²SCAN", "starting_structure": "a calculated one from the Alexandria database"}, "ground_state": {"method": "r²SCAN", "program": "dft", "energy_above_hull_meV_per_atom": 29}, "notes_on_the_results": {"notes": ["By their coarse meshes of k-points, the list's energies can be several meV off.", "Spins are opposed in all of the Cr–Cr pairs at 4.16 Å and in none at 5.89 Å. The spins form alternating (111) layers, 2.8 Å apart.", "This is the lowest state found from six collinear starts. The list's distances and energies, per Cr, are from rougher runs with fewer k-points, on the structure relaxed from parallel spins. With the two compared states relaxed and with the full k-points, this state lies 207 meV per Cr below parallel spins. The list leaves out further states, from +8.4 up."]}}